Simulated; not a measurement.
{"formula": "RbTlAu2Se2", "space_group": "Amm2", "property": "relaxed structure and formation energy", "method": {"name": "r²SCAN+rVV10", "program": "our DFT code"}, "notes": ["A learned potential took the relaxation's first steps, and DFT finished it. No distortion of lower symmetry was looked for, except any that an order of spins or orbitals brings, so the crystal may be unstable against one.", "The values with spin–orbit coupling rest on a further run, with no atom moved. All the others leave it out. In our tests on six compounds, our DFT code and VASP differed by 0.01 eV per atom on average in the coupling's effect on the formation energy.", "The hull is built from a list of measured and predicted phases of these elements, in the same method. Most of those were relaxed by a learned potential and then loosely by DFT, which in a few left the potential's cell as it was.", "In our tests the cohesive energies of 22 transition metals missed by 0.4 eV per atom on average, and a compound carries its elements' errors in proportion.", "Without spin–orbit coupling, which lowers free atoms of Tl, Pb, Bi and Po, the cohesive energy is too high.", "A label such as Se1 counts that element's sites, in the structure's order.", "The formation energy is relative to bcc Rb, hcp Tl, fcc Au and trigonal Se.", "Our list of phases has no other structure of this formula, so none was compared.", "The gap in r²SCAN+rVV10 is typically 20 to 30% too narrow, by our tests.", "With spin–orbit coupling a gap in r²SCAN+rVV10 is usually too narrow, so it needn't be nearer the real one than the gap without."], "structure": {"cell": {"a": 6.565, "b": 6.586, "c": 8.248}, "sites": [["Rb", "2a", 0, 0, 0], ["Tl", "2b", 0.5, 0, 0.293], ["Au", "4c", 0.2552, 0, 0.6193], ["Se", "2a", 0, 0, 0.4049], ["Se", "2b", 0.5, 0, 0.8423]], "relaxed_in": "r²SCAN+rVV10", "before_relaxation": {"source": "a calculated one from the Open Quantum Materials Database", "space_group": "Amm2", "cell": {"a": 6.948, "b": 6.747, "c": 8.379}, "sites": [["Rb", "2a", 0, 0, 0], ["Tl", "2b", 0.5, 0, 0.3071], ["Au", "4c", 0.2538, 0, 0.6192], ["Se", "2a", 0, 0, 0.4144], ["Se", "2b", 0.5, 0, 0.8304]]}}, "values": {"formation_energy_eV_per_atom": -0.531, "energy_above_hull_meV_per_atom": 22, "cohesive_energy_eV_per_atom": 3.23, "band_gap_eV": 1.3, "gap_is_direct": true, "least_direct_gap_eV": 1.3, "density_g_per_cm3": 7.84, "volume_Å3_per_atom": 29.72, "magnetic_order": "none", "formation_energy_with_spin_orbit_eV_per_atom": -0.494, "band_gap_with_spin_orbit_eV": 1.08, "least_direct_gap_with_spin_orbit_eV": 1.11, "dimensions_of_bonding": 3, "is_polar": true, "nearest_neighbours_Å": {"Au–Se": 2.44, "Tl–Au": 3.13, "Rb–Se": 3.34}, "neighbours": {"Rb": "5 Se (1 at 3.34, 2 at 3.38 and 2 at 3.53 Å) [RbSe₅ square pyramid]", "Tl": "2 Au at 3.13 Å and 4 Se (2 at 3.32 and 2 at 3.41 Å) [TlSe₄, all to one side, with angles of 88, 149 and 166°; 1 more Se at 3.72 Å]", "Au": "2 Se at 2.44 Å (178° apart) and 1 Tl at 3.13 Å", "Se1": "2 Au at 2.44 Å (87° apart), 3 Rb (1 at 3.34 and 2 at 3.38 Å) and 2 Tl at 3.41 Å [distorted SeAu₂Rb₃ trigonal bipyramid]", "Se2": "2 Au at 2.44 Å (82° apart), 2 Tl at 3.32 Å and 2 Rb at 3.53 Å"}, "shortest_distances_of_other_pairs_Å": {"Au–Au": 3.21, "Rb–Au": 3.56}, "lowest_mixture_of_other_formulas": [{"formula": "RbAuSe", "space_group": "Cmcm", "share_of_atoms": 0.5, "formation_energy_eV_per_atom": -0.816, "structure_is_from": "the Materials Project"}, {"formula": "Tl2Au4Se3", "space_group": "Pmmn", "share_of_atoms": 0.375, "formation_energy_eV_per_atom": -0.245, "structure_is_by_analogy": true}, {"formula": "Tl2Se", "space_group": "P3", "share_of_atoms": 0.125, "formation_energy_eV_per_atom": -0.424, "structure_is_by_analogy": true}], "energy_above_that_mixture_meV_per_atom": 22}, "notes_on_the_results": {"notes": ["Through its 4 Se, Tl shares corners with 4 Tl (Tl–Se–Tl 149 to 166°). That count leaves out Rb and Au.", "No moments survive from a start with parallel spins.", "The band gap is direct, at the zone-boundary point k = (0, 0.5, 0.5). Here k is in the reciprocal axes of the conventional cell."], "on_the_method": {"known_error": "On compounds with a large volume per atom in our tests, it missed measured formation enthalpies by 0.06 eV per atom and volumes by 1.7% on average. Its competing phases and elements may have used any of our builds. Put on one zero, their energies agreed within 0.13 meV per atom in nine of ten, but about one magnetic run in fifty ended in another state."}}, "run_times": {"relaxation_and_ground_state": ["The learned potential PET-MAD, first guess at the structure, which DFT may not use (6 atoms): 11 s on 4 vCPUs (Intel Xeon).", "Our DFT code, r²SCAN+rVV10 single point, 3 runs (6 atoms): from 9 s (36 k-points) to 22 s (192 k-points) on 4 vCPUs (Intel Xeon), summing to 52 s.", "Our DFT code, r²SCAN+rVV10 relaxation (6 atoms, 60 k-points, 7 steps): 28 s on 4 vCPUs (Intel Xeon).", "Our DFT code, r²SCAN+rVV10 single point with band energies, 2 runs (6 atoms, 60 k-points): 15 s (bands at 16 k-points) and 30 s (bands at 78 k-points) on 4 vCPUs (Intel Xeon).", "Our DFT code, r²SCAN+rVV10+SOC single point with band energies (6 atoms, 36 k-points, bands at 11 k-points): 29 s on 4 vCPUs (Intel Xeon).", "Our DFT code, r²SCAN+rVV10+SOC single point with band energies (6 atoms, 36 k-points, with a search for the band edges over many further k-points): 15 s on 16 vCPUs (Intel Xeon).", "Together these used 15 vCPU-minutes."]}}